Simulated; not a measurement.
{"formula": "SrAu2Sn2", "space_group": "P4/nmm", "property": "vacancy", "of": {"defect": "Sn vacancy", "site": ["Sn", "2b", 0.75, 0.25, 0.5], "charge": 0}, "method": {"name": "r²SCAN supercell, relaxed in a fixed cell", "program": "dft", "known_error": "In 25 pure metals the vacancy's energy was 0.3 eV from the measured one on average and up to 1.1 eV off; no alloy or metallic compound was checked, and of magnetic compounds only two oxides, whose O vacancies were 0.3 and 0.9 eV too high."}, "notes": ["It is in a supercell of 50 atoms that repeats every 10.6 Å.", "Its cell was run without spin, so no moment was looked for.", "In the compound the chemical potential of Sn is at most its element's, and wherever it is lower, the vacancy costs less by as much.", "An element's sites are numbered in the order in which the structure lists them.", "The values leave out spin–orbit coupling."], "structure": {"origin_choice": 2, "cell": {"a": 4.723, "c": 11.295}, "sites": [["Sr", "2c", 0.25, 0.25, 0.2379], ["Au", "2a", 0.75, 0.25, 0], ["Au", "2c", 0.25, 0.25, 0.6355], ["Sn", "2b", 0.75, 0.25, 0.5], ["Sn", "2c", 0.25, 0.25, 0.8729]], "relaxed_in": "r²SCAN", "starting_structure": "a calculated one from the Materials Project"}, "values": {"formation_energy_with_its_atom_put_in_its_element_eV": 0.62, "the_same_with_no_atom_moved_eV": 0.91, "element_as": "grey Sn (space group Fd-3m)", "change_of_net_moment_muB": null}, "ground_state": {"method": "r²SCAN", "program": "dft", "energy_above_hull_meV_per_atom": 0, "magnetic_order": "none"}, "notes_on_the_results": {"notes": ["Of the sites that DFT relaxed, the cheapest is Sn1.", "Relaxing moves the nearest atoms: 4 Au by 0.14 Å outwards; 4 Sn by 0.15 Å inwards on average.", "The vacancy is set against the supercell relaxed without it, which lies 0.02 eV under the undistorted crystal. A learned potential (PET-OMat) gave DFT its first guesses, and found no other low minimum by pushing the atoms around this vacancy. Also relaxed: Sn2 from its first guess, 0.80 eV higher (its largest move is Au's 0.40 Å and its shortest new contact is Au–Au at 2.84 Å); Sn2 from a pushed guess, 0.92 eV higher (its largest move is Au's 1.75 Å and its shortest new contact is Au–Au at 2.84 Å). That comparison is only on the relaxation's coarser k-points."]}, "run_times": {"this_property": ["The learned potential PET-OMat, relaxations of a supercell with a vacancy (49 atoms, 2 defect positions): 80 s on 16 vCPUs (AMD EPYC).", "r²SCAN relaxation in a fixed cell, 5 runs (18 k-points): from 74 s (50 atoms, 4 steps) to 2.2 min (49 atoms, 7 steps) on 16 vCPUs (AMD EPYC), summing to 8.4 min.", "r²SCAN single point, 5 runs: from 47 s (10 atoms, 600 k-points) to 4.7 min (49 atoms, 120 k-points) on 16 vCPUs (AMD EPYC), summing to 10 min.", "r²SCAN single point (10 atoms, 90 k-points): 22 s on 4 vCPUs (AMD EPYC).", "Together these used 5.3 vCPU-hours.", "Its runs, timed or not, include those on the perfect crystal, but not any shared ones behind its element's energy."]}}